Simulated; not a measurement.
{"formula": "KAu3Te2", "space_group": "P-3m1", "property": "spin–orbit splittings at the band edges", "method": {"name": "r²SCAN with spin–orbit coupling", "program": "dft", "known_error": "In our tests on 11 semiconductors with no atom heavier than tellurium, r²SCAN's split-off energies were typically 5% under the measured ones (in Carrier and Wei, arXiv:cond-mat/0403409), while its gaps are usually too narrow, and its spin splittings have had only one test against measurement (Sakano et al., arXiv:1205.3005)."}, "notes": ["The bands, and so the gap, were made self-consistent with spin–orbit coupling, with no atom moved.", "The crystal has an inversion, which with time reversal keeps every level twofold, so no band's spins are split.", "The remaining notes are on the crystal's structure and ground state.", "Without spin–orbit coupling, a narrow gap in r²SCAN+rVV10 of a compound of Sb, Te, Hg or Tl can be too wide as well as too narrow.", "With spin–orbit coupling a gap in r²SCAN+rVV10 is usually too narrow, so it needn't be nearer the real one than the gap without."], "structure": {"cell": {"a": 5.961, "c": 6.08}, "sites": [["K", "1a", 0, 0, 0], ["Au", "3f", 0.5, 0, 0.5], ["Te", "2d", "1/3", "2/3", 0.171]], "relaxed_in": "r²SCAN+rVV10", "starting_structure": "a calculated one from the Alexandria database"}, "values": {"r²SCAN_gap_without_the_coupling_eV": 0.97, "r²SCAN_gap_with_the_coupling_eV": 0.64, "valence_top_at": "A", "conduction_bottom_at": "Γ", "valence_spin_splitting_meV": 0, "valence_spin_splitting_coefficient_α_eV_Å": 0, "conduction_spin_splitting_meV": 0, "conduction_spin_splitting_coefficient_α_eV_Å": 0}, "ground_state": {"method": "r²SCAN+rVV10", "program": "dft", "energy_above_hull_meV_per_atom": 77, "magnetic_order": "none"}, "notes_on_the_results": {"notes": ["Without the coupling, neither edge is a threefold level that lies clear of the other bands, so no split-off energy is given.", "The remaining notes are on the crystal's structure and ground state.", "An estimate puts this formula's other structure higher. It rests on a stored DFT result in the DFT code's r²SCAN, shifted by a fit to the scale of the DFT code's r²SCAN+rVV10. Only the shift depends on a structure that a learned potential relaxed."]}, "run_times": {"this_property": ["r²SCAN single point, 2 runs (6 atoms): 6 s (4×4×4 k-mesh) and 11 s (288 k-points) on 4 vCPUs (Intel Xeon).", "r²SCAN single point with band energies, 4 runs (6 atoms, 135 k-points): from 9 s (bands at 26 k-points) to 18 s (bands at 114 k-points) on 4 vCPUs (Intel Xeon), summing to 45 s.", "r²SCAN+SOC single point with band energies (6 atoms, 5×5×5 k-mesh, with a search for the band edges over many further k-points): 10 s on 16 vCPUs (Intel Xeon).", "Together these used 6.8 vCPU-minutes."]}}